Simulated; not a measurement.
{"property": "formation energy and charge levels of a defect in a 2D semiconductor or insulator", "host": "monolayer WS₂ (2H) under 4% biaxial tension", "formula": "WS2", "defect": "Te on a site of S", "symbol": "Te_S", "series": ["Atoms on a site of S, in monolayer WS₂ under 4% biaxial tension, with what is put in changing", "Te_S in monolayer WS₂, with the biaxial strain changing"], "method": "Plane-wave PAW DFT in our DFT code, on a free-standing monolayer that repeats only in its plane, with no symmetry and no vibrations. r²SCAN+rVV10 made 58 rough relaxations in a cell of 48 sites at one k-point, from different sites, remade bonds, random moves and net spins, and from the lowest neutral shapes among 120 relaxations in a learned potential. The search had no starts from the learned potential PET-MAD. In 3,051 other cases its starts gave a neutral form over 0.1 eV (4% of a typical gap) below the other first starts' in 1.0%, and such a form of another defect in 2.4%. That test covered only neutral states. r²SCAN+rVV10 relaxed the lowest few at each charge in the main cell of 108 sites at Γ, and HSE06, which has no dispersion here, relaxed the lowest few of those, and each charge's shape at the next. r²SCAN+rVV10 also tried HSE06's lowest. rev-vdW-DF2 relaxed only r²SCAN+rVV10's lowest, or failing that HSE06's. Each of these three functionals has its own lattice, which is strained and held. Forces were brought under 0.025 eV/Å. The charges from −2 to +2 were tried. The screened hybrid is a single point on HSE06's structure. It is r²SCAN with a share of exact exchange that follows the sheet's calculated screening, from 6% at short range to 100% at long range. Spin–orbit coupling is only in the values that name it, which are single points with any moment along the normal. Each listed charge's lowest state in the main cell was tested by our DFT code's search for lower electronic states. A charged cell is corrected to a lone defect by our own form of the dielectric-slab correction (after Komsa and others, Phys. Rev. X 4, 031044), with r²SCAN+rVV10's static polarisabilities and the far atoms' potentials.", "lab_check_and_known_error": "This kind missed its lab check for levels, sites and ionisation energies, and passed it for the type of doping. The levels were measured by tunnelling in Mo and W dichalcogenides on substrates, while these sheets are free, and are themselves uncertain by 0.1 to 0.35 eV. With spin–orbit shifts added, HSE06's one-electron levels missed 21 measured depths by 0.30 eV on average (14% of the gap, against a mark of 10%), mostly by being shallower, and ordered 87% of clearly different pairs rightly. Its charge transition levels missed 12 by 0.29 eV (15%), the screened hybrid's by 0.27 (14%), and both ordered only 55% rightly. HSE06 had the measured type of doping in 24 of 26 cases, and the site, shape or spin in 10 of 14, some of them measured on thicker crystals, and two hosts' ionisation energies missed by 3% on average. Before doubtful measurements were set aside those were 25 of 29, 10 of 15 and, for three hosts, 6%. No formation energy was checked against a measurement. In r²SCAN+rVV10, and mostly in Mo and W dichalcogenides, a cell about twice as large moved formation energies and levels by 0.02 eV on average (under 1% of the mean energy or gap), though a shallow carrier's can move by 0.2. In that functional VASP repeated 49 formation energies to 0.02 eV on average (0.7% of their mean size), and 99 levels to under 0.01 eV (0.3% of the gap). In 59 cases from across this kind, a search with three times the starts found an HSE06 state that was over 0.1 eV lower (4% of a typical gap) at 10 of 195 charges, by up to 0.85 eV, though at none in a Mo or W dichalcogenide.", "definitions": "A defect counts as named while its guests stay near their sites and no other atom leaves its own by most of a bond. Other defects of the same atoms, such as swaps, weren't searched in full. Charge transition levels are thermodynamic, between the lowest shapes and spins found at each charge, and include the weakly screened energy of charging a sheet in vacuum. Of the band gaps, only the screened hybrid's and G₀W₀'s have that energy too, so a level just beyond another method's edge (a negative depth) can be inside a free sheet's gap. The screened hybrid's depths can be a few tenths of an eV too large, as its gap is mostly wider than G₀W₀'s and lacks spin–orbit coupling. A substrate or a dielectric would narrow the gap, and make donors and acceptors shallower. A carrier spreads over the cell if its mean weight on the outer half of the atoms is over 60% of that on all. A charge that is only such a carrier isn't counted, and a method that doesn't hold a charge has no value for its levels. A defect that is positive at mid-gap acts as a donor, and one that is negative as an acceptor, while a neutral one may still be a deep trap. There two charges are given where a level lies within 0.1 eV, and a neutral defect's spread carrier counts as given up. The screening length is 2π times the in-plane polarisability. One-electron levels are Kohn–Sham eigenvalues above that method's valence band, aligned by the far atoms with no charge correction. They're among the ten bands on either side of the last filled one, less those that spread over the cell. Without spin or spin–orbit coupling each holds two electrons. HSE06's solid reservoirs have r²SCAN+rVV10's cells, which are scaled to its own minimum unless they hold layers, chains or molecules. In a limit that is rich in one of the host's elements, the monolayer sets the other's, and no further compound is considered. A method in which the monolayer is unstable against its elements has no such limits. Heights count from the bent sheet, and nearest atoms are in Å from the defect's middle, with z along the normal. Moments are Hirshfeld's. A small v is a vacancy.", "notes": ["At the charge +2, r²SCAN+rVV10 didn't hold a further hole at the defect.", "At the charge +1, r²SCAN+rVV10 didn't hold a further hole at the defect.", "At the charge -1, r²SCAN+rVV10 didn't hold a further electron at the defect.", "At the charge -2, r²SCAN+rVV10 didn't hold a further electron at the defect."], "host_values": {"lattice_constants_Å": {"HSE06": [3.285], "r²SCAN+rVV10": [3.297], "rev-vdW-DF2": [3.3]}, "bonds_in_HSE06_Å": {"W–S": [2.43]}, "band_gap_eV": {"HSE06": 1.38, "screened hybrid": 1.91, "r²SCAN+rVV10": 1.02, "rev-vdW-DF2": 1.01, "r²SCAN+rVV10 with spin–orbit coupling": 0.99}, "valence_band_from_the_vacuum_eV": {"HSE06": -5.89, "screened hybrid": -6.17, "r²SCAN+rVV10": -5.69, "rev-vdW-DF2": -5.74, "r²SCAN+rVV10 with spin–orbit coupling": -5.67}, "static_screening_length_in_r²SCAN+rVV10_Å": 41.2, "formation_energy_eV_per_formula_unit": {"HSE06": -2.58, "r²SCAN+rVV10": -2.39, "rev-vdW-DF2": -2.34}}, "formation_energy_when_neutral_eV": {"from solid Te (P3_121) and α-S": {"HSE06": 0.9, "r²SCAN+rVV10": 1.0, "rev-vdW-DF2": 1.0}, "on the two limits": "They are lower bounds, since a guest's own compounds with the host's elements may form first, which can raise them by several eV.", "W-rich, with Te from solid Te (P3_121)": {"HSE06": -0.39, "r²SCAN+rVV10": -0.2, "rev-vdW-DF2": -0.18}, "S-rich, with Te from solid Te (P3_121)": {"HSE06": 0.9, "r²SCAN+rVV10": 1.0, "rev-vdW-DF2": 1.0}}, "charge_with_the_Fermi_level_at_mid_gap": {"HSE06": "0", "screened hybrid": "0", "r²SCAN+rVV10": "0", "rev-vdW-DF2": "0"}, "charges_stable_within_the_gap": {"HSE06": [0], "screened hybrid": [0]}, "charge_transition_levels": [], "agreement_of_the_methods": "HSE06, r²SCAN+rVV10 and rev-vdW-DF2 agree on the sign of the formation energy from the elements, and span 0.10 eV, or 10% of the largest. HSE06, screened hybrid, r²SCAN+rVV10 and rev-vdW-DF2 agree on its charge at mid-gap.", "states": [{"charge": 0, "method": "HSE06", "net_spin_μB": 0, "structure": "One Te lies 0.40 Å outwards from a site of S, with 3 W at 2.73 Å.", "Bader_charges_e": ["Te -0.21"], "one_electron_levels_in_the_gap_eV": {"HSE06": [], "r²SCAN+rVV10 with spin–orbit coupling": []}, "nearest_atoms": ["Te 0.00 0.00 1.97", "W 0.00 -1.96 0.07", "W -1.70 0.98 0.07", "W 1.70 0.98 0.07", "S 0.00 0.00 -1.36", "S 1.67 -2.90 1.56", "S 3.34 0.00 1.56", "S -1.67 2.90 1.56", "S 1.67 2.90 1.56", "S -3.34 0.00 1.56", "S -1.67 -2.90 1.56"]}], "run_times": ["r²SCAN+rVV10 single point in our DFT code (48 atoms): 14 s on 4 vCPUs (AMD EPYC).", "r²SCAN+rVV10 rough relaxations of the search, up to eight in turn, in our DFT code, 13 runs (48 atoms): 28 to 1,307 s each on 4 vCPUs (AMD EPYC 9755).", "relaxations with a learned potential, and not DFT (48 atoms): 5 s on one shared H100.", "r²SCAN+rVV10 single point in our DFT code, 3 runs (108 atoms): 31 to 54 s each on 16 vCPUs (AMD EPYC, AMD EPYC 9755, Intel Xeon).", "r²SCAN+rVV10 relaxation in our DFT code, 7 runs (108 atoms): 74 to 209 s each on 16 vCPUs (AMD EPYC 9755).", "HSE06 single point in our DFT code (108 atoms): 100 s on 16 vCPUs (AMD EPYC).", "HSE06 relaxation in our DFT code (108 atoms): 12 s on one H100.", "HSE06 search for a lower electronic state in our DFT code (108 atoms): 38 s on one H100.", "r²SCAN+rVV10 search for a lower electronic state in our DFT code (108 atoms): 489 s on 16 vCPUs (AMD EPYC 9755).", "screened hybrid single point in our DFT code (108 atoms): 735 s on 16 vCPUs (AMD EPYC).", "screened hybrid single point with a search for a lower electronic state in our DFT code (108 atoms): 33 s on one H100.", "rev-vdW-DF2 single point in our DFT code (108 atoms): 43 s on 16 vCPUs (Intel Xeon).", "rev-vdW-DF2 relaxation with a search for a lower electronic state in our DFT code (108 atoms): 87 s on 16 vCPUs (AMD EPYC 9755).", "r²SCAN+rVV10 spin–orbit single point in our DFT code (108 atoms): 14 s on one H100.", "r²SCAN+rVV10 spin–orbit single point with a search for a lower electronic state in our DFT code (108 atoms): 18 s on one H100."]}